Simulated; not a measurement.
{"formula": "CsMgScSe3", "space_group": "P2_1/m", "property": "refractive index and optical absorption", "method": {"name": "r²SCAN+rVV10 by independent particles, moved to HSE06's gap, without excitons, local fields, phonons or spin–orbit coupling", "program": "dft", "known_error": "In our tests on 54 crystals with direct gaps over 1.2 eV, it missed the refractive index measured below the gap by 3% on average, while Abbe numbers were about a quarter too high, and absorption near the edge was often only half the measured."}, "notes": ["The onsets share the error of HSE06's gap. In our tests on 150 semiconductors to which it gave 1 to 4 eV, HSE06 missed the measured gap by 0.3 eV on average, and was up to about 1 eV too narrow in ionic ones.", "The remaining notes are on the crystal's structure and ground state.", "The gap in r²SCAN+rVV10 is typically 20 to 30% too narrow, by our tests."], "values": {"refractive_index_at_long_wavelengths": 2.23, "electronic_permittivity": 4.97, "refractive_index_at_589_nm": 2.38, "refractive_index_at_589_nm_by_polarisation": {"at 34° from c": 2.26, "at 56° from a": 2.43, "along b": 2.43}, "birefringence_at_long_wavelengths": 0.119, "birefringence_at_589_nm": 0.173, "abbe_number": 10, "onset_of_direct_absorption_at_1_per_μm_eV": 3.19, "onset_above_band_gap_eV": 0.43, "onset_of_direct_absorption_at_10_per_μm_eV": 3.4, "direct_absorption_at_589_nm_per_μm": 0, "efficiency_of_an_ideal_solar_cell_0.5_μm_thick_by_direct_absorption_percent": 2.6}, "structure": {"cell": {"a": 9.248, "b": 4.095, "c": 10.254, "beta": 112.41}, "sites": [["Cs", "2e", 0.2301, 0.25, 0.251], ["Mg", "2e", 0.0862, 0.25, 0.6175], ["Sc", "2e", 0.6667, 0.25, 0.1241], ["Se", "2e", 0.1305, 0.25, 0.8731], ["Se", "2e", 0.5162, 0.25, 0.8507], ["Se", "2e", 0.7908, 0.25, 0.4442]], "relaxed_in": "r²SCAN+rVV10", "starting_structure": "a calculated one from the Open Quantum Materials Database"}, "ground_state": {"method": "r²SCAN+rVV10", "program": "dft", "energy_above_hull_meV_per_atom": 40, "magnetic_order": "none"}, "notes_on_the_results": {"notes": ["Every transition is moved up by 0.61 eV, which makes the least direct gap 2.76 eV, as in HSE06. That is also its band gap.", "The transition across r²SCAN+rVV10's least direct gap, at Γ, is forbidden or nearly so: its Kane energy 2|p|²/m is under 0.01 eV. The first transition at that point whose mean Kane energy is 1 eV or more lies 0.62 eV higher.", "Direct absorption that is under 1 per μm, but can still matter in a thick piece, begins at the least direct gap of 2.76 eV.", "Some polarisation reaches 1 per μm at 3.16 eV, and at 3.35 eV all of them do, a spread of 0.20 eV. The first polarisation lies perpendicular to the bc plane and the last at 19° from c, 73° apart.", "Up to 10 eV, the mean ε₂, smoothed by 0.1 eV, has peaks of 5.1 at 3.7 eV, 5.7 at 4.9 eV, 5.8 at 5.6 eV and 6.0 at 7.4 eV.", "Sunlight (AM1.5G) offers 3.4 mA/cm² above the band gap of 2.76 eV, of which a film 500 nm thick on a mirror, with no reflection at its front, absorbs 1.2. With only the radiative loss of a perfect absorber with that gap, a film's efficiency would be 2.6%.", "Spin–orbit coupling, which is left out, narrows the band gap by 0.06 eV, and may move the onsets by as much. The Abbe number would be lower, with the edge so near to blue light."]}, "run_times": {"this_property": ["HSE06 single point with band energies (12 atoms, 36 k-points, bands at 7 k-points): 54 s on 16 vCPUs (Intel Xeon).", "r²SCAN+rVV10 single point with independent-particle optics (12 atoms, 48 k-points, 152 bands, k·p interpolation between the k-points): 65 s on 4 vCPUs (Intel Xeon).", "r²SCAN+rVV10 single point with independent-particle optics (12 atoms, 48 k-points, 1 k-point for the optics, 33 empty bands): 38 s on 4 vCPUs (Intel Xeon).", "Together these used 21 vCPU-minutes."]}}